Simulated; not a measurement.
{"material": "Hg₀.₅Mg₀.₅S₀.₅Te₀.₅/InP₀.₅Sb₀.₅ on InP₀.₅Sb₀.₅(110)", "family": "junctions between semiconductors of different families", "design": {"substrate": "InP0.5Sb0.5", "face": "110", "first": "Hg0.5Mg0.5S0.5Te0.5", "second": "InP0.5Sb0.5"}, "junction": "Hg₀.₅Mg₀.₅S₀.₅Te₀.₅/InP₀.₅Sb₀.₅ on InP₀.₅Sb₀.₅(110)", "substrate": "InP0.5Sb0.5", "face": "110", "method": "VASP. Each layer is strained to the substrate's lattice and relaxed in r²SCAN+rVV10. Its band edges are HSE06's, plus the shift that spin–orbit coupling gives the valence edge in r²SCAN. A superlattice of the two, relaxed in r²SCAN, lines them up. An alloy's conduction edge is the centre of its lowest unfolded valley. Its valence edge comes from the centre of its cell's three top levels, split again by the standard three-band formula, with its parents' calculated splitting under this strain and the cell's own strength of spin–orbit coupling.", "check_against_measurements": {"summary": "Against 14 measured junctions between families, the barrier for holes missed by 0.38 eV on average and by up to 0.75. Ten have germanium or its tin alloy as one side, six of them from one laboratory, and all ten steps came out too large in size. Only two join a III–V to a II–VI, and both came out about 0.2 eV too small. The other two, with silicon and copper chloride, came out 0.6 eV too small, and silicon-rich layers were left out of these rules after that was seen. Ten were measured on (001), where the offset depends on the interface's make-up, and all were calculated on (110). Barriers for electrons missed by 0.34 on average, their changes were no better than predicting none, and the gaps weren't scored.", "properties": {"barrier for holes": {"bar": "missed, with values 0.38 eV off on average against a bar of 0.34, though its error in a change is 0.17 where predicting no change has 0.49", "least_change_taken_as_resolved": "0.65 eV"}}, "failed": {"barrier for electrons": "an error in a change of 0.34 eV, against a bar of 0.17 and 0.33 for predicting no change"}}, "limits": "The atoms are at rest and the interfaces abrupt. Each layer is taken as coherent and uniform, whether or not it could be grown so. This method's gaps are mostly too small, by up to about 0.3 eV in cubic III–V compounds, 0.5 in cubic II–VI ones and 0.9 in ZnO, so it can close a narrow gap that is really open. Real interfaces between families mix and dope each other, which is left out. Against the centre of the top levels in cells of 256 atoms, in r²SCAN without spin–orbit coupling, an alloy's valence edge was mostly within 0.04 eV, but up to 0.12 too low in alloys of very unlike anions, whose highest, partly localised level lay up to 0.18 above it. The small cell also mixes the valleys, so the conduction edge can lie 0.3 eV above the cell's lowest level, and is then uncertain by about 0.1.", "definition": "A barrier is the step in energy that a carrier meets in passing from the first layer into the second, as the mean of the superlattice's two interfaces. For electrons it is the second layer's conduction edge less the first's, and for holes the first layer's valence edge less the second's.", "barriers_eV": {"HSE06": {"electrons": -0.027, "holes": -0.601}, "HSE06 with spin–orbit coupling": {"electrons": -0.027, "holes": -0.628}}, "alignment_as_calculated": "of type I, with both carriers in the second layer, though its smaller barrier is near enough to zero for the method's error to change the type", "first_layer": {"material": "Hg0.5Mg0.5S0.5Te0.5", "cell": "one special quasirandom structure of 32 atoms", "unstrained_a_by_Vegards_law_A": 6.136, "mean_strain_in_plane_percent": 1.14, "strain_along_growth_axis_percent": -1.27, "mean_tensile_stress_in_plane_GPa": 1.1, "mean_bond_lengths_A": {"Hg–S": 2.624, "Hg–Te": 2.811, "Mg–S": 2.476, "Mg–Te": 2.79}, "band_gap_eV": {"HSE06": 1.242, "HSE06 with spin–orbit coupling": 1.12}, "HSE06_valleys_above_conduction_edge_eV": {"Γ": [0.0], "L": [1.18, 1.3, 1.34, 1.36], "X": [1.93, 1.95, 2.05], "Δ": [2.01, 2.01, 2.04]}, "splitting_of_top_two_valence_bands_from_its_parents_under_this_strain_eV": 0.065, "small_cells_own_highest_level_above_the_valence_edge_eV": 0.073, "structure_before_relaxing": {"cell_A": [[8.777, 0.0, 0.0], [0.0, 12.412, 0.0], [0.0, 0.0, 8.619]], "symbols": ["Hg", "S", "Hg", "Te", "Mg", "S", "Mg", "Te", "Hg", "S", "Mg", "Te", "Hg", "Te", "Mg", "S", "Mg", "S", "Hg", "Te", "Mg", "Te", "Hg", "S", "Hg", "Te", "Hg", "S", "Mg", "Te", "Mg", "S"], "positions_A": [[0.0, 0.0, 1.077], [0.0, 1.552, 3.232], [2.194, 3.103, 3.232], [2.194, 4.654, 1.077], [0.0, 0.0, 5.387], [0.0, 1.552, 7.541], [2.194, 3.103, 7.541], [2.194, 4.654, 5.387], [0.0, 6.206, 1.077], [0.0, 7.758, 3.232], [2.194, 9.309, 3.232], [2.194, 10.86, 1.077], [0.0, 6.206, 5.387], [0.0, 7.758, 7.541], [2.194, 9.309, 7.541], [2.194, 10.86, 5.387], [4.388, 0.0, 1.077], [4.388, 1.552, 3.232], [6.582, 3.103, 3.232], [6.582, 4.654, 1.077], [4.388, 0.0, 5.387], [4.388, 1.552, 7.541], [6.582, 3.103, 7.541], [6.582, 4.654, 5.387], [4.388, 6.206, 1.077], [4.388, 7.758, 3.232], [6.582, 9.309, 3.232], [6.582, 10.86, 1.077], [4.388, 6.206, 5.387], [4.388, 7.758, 7.541], [6.582, 9.309, 7.541], [6.582, 10.86, 5.387]]}, "structure_after_relaxing": {"cell_A": [[8.777, 0.0, 0.0], [0.0, 12.412, 0.0], [0.0, 0.0, 8.567]], "symbols": ["Hg", "S", "Hg", "Te", "Mg", "S", "Mg", "Te", "Hg", "S", "Mg", "Te", "Hg", "Te", "Mg", "S", "Mg", "S", "Hg", "Te", "Mg", "Te", "Hg", "S", "Hg", "Te", "Hg", "S", "Mg", "Te", "Mg", "S"], "positions_A": [[-0.027, 0.064, 1.045], [-0.029, 1.382, 3.301], [2.198, 2.786, 3.26], [2.123, 4.531, 1.06], [-0.03, -0.047, 5.317], [-0.065, 1.4, 7.352], [1.918, 2.791, 7.477], [2.227, 4.591, 5.405], [0.067, 6.448, 1.27], [-0.035, 7.946, 3.348], [1.947, 9.376, 3.431], [2.27, 10.891, 1.12], [-0.093, 6.188, 5.335], [-0.058, 7.997, 7.486], [2.22, 9.546, 7.254], [2.131, 11.007, 5.28], [4.631, 0.008, 1.26], [4.442, 1.356, 3.281], [6.6, 2.843, 3.289], [6.656, 4.625, 1.126], [4.389, -0.218, 5.161], [4.353, 1.404, 7.444], [6.637, 3.045, 7.379], [6.652, 4.574, 5.277], [4.355, 6.251, 0.992], [4.32, 7.844, 3.31], [6.613, 9.437, 3.228], [6.595, 10.977, 1.082], [4.674, 5.977, 5.343], [4.469, 7.925, 7.325], [6.563, 9.774, 7.485], [6.61, 11.046, 5.356]]}}, "second_layer": {"material": "InP0.5Sb0.5", "cell": "one special quasirandom structure of 32 atoms", "unstrained_a_by_Vegards_law_A": 6.206, "mean_strain_in_plane_percent": 0.0, "strain_along_growth_axis_percent": -0.12, "mean_tensile_stress_in_plane_GPa": 0.2, "mean_bond_lengths_A": {"In–P": 2.583, "In–Sb": 2.799}, "band_gap_eV": {"HSE06": 0.614, "HSE06 with spin–orbit coupling": 0.466}, "HSE06_valleys_above_conduction_edge_eV": {"Γ": [0.0], "L": [0.78, 0.79, 0.8, 0.8], "X": [1.31, 1.32, 1.22], "Δ": [1.33, 1.33, 1.23]}, "splitting_of_top_two_valence_bands_from_its_parents_under_this_strain_eV": 0.0, "small_cells_own_highest_level_above_the_valence_edge_eV": 0.08, "structure_before_relaxing": {"cell_A": [[8.777, 0.0, 0.0], [0.0, 12.412, 0.0], [0.0, 0.0, 8.777]], "symbols": ["In", "P", "In", "P", "In", "P", "In", "P", "In", "Sb", "In", "P", "In", "P", "In", "Sb", "In", "Sb", "In", "P", "In", "P", "In", "Sb", "In", "Sb", "In", "Sb", "In", "Sb", "In", "Sb"], "positions_A": [[0.0, 0.0, 1.097], [0.0, 1.552, 3.291], [2.194, 3.103, 3.291], [2.194, 4.654, 1.097], [0.0, 0.0, 5.485], [0.0, 1.552, 7.68], [2.194, 3.103, 7.68], [2.194, 4.654, 5.485], [0.0, 6.206, 1.097], [0.0, 7.758, 3.291], [2.194, 9.309, 3.291], [2.194, 10.86, 1.097], [0.0, 6.206, 5.485], [0.0, 7.758, 7.68], [2.194, 9.309, 7.68], [2.194, 10.86, 5.485], [4.388, 0.0, 1.097], [4.388, 1.552, 3.291], [6.582, 3.103, 3.291], [6.582, 4.654, 1.097], [4.388, 0.0, 5.485], [4.388, 1.552, 7.68], [6.582, 3.103, 7.68], [6.582, 4.654, 5.485], [4.388, 6.206, 1.097], [4.388, 7.758, 3.291], [6.582, 9.309, 3.291], [6.582, 10.86, 1.097], [4.388, 6.206, 5.485], [4.388, 7.758, 7.68], [6.582, 9.309, 7.68], [6.582, 10.86, 5.485]]}, "structure_after_relaxing": {"cell_A": [[8.777, 0.0, 0.0], [0.0, 12.412, 0.0], [0.0, 0.0, 8.766]], "symbols": ["In", "P", "In", "P", "In", "P", "In", "P", "In", "Sb", "In", "P", "In", "P", "In", "Sb", "In", "Sb", "In", "P", "In", "P", "In", "Sb", "In", "Sb", "In", "Sb", "In", "Sb", "In", "Sb"], "positions_A": [[0.125, 0.16, 1.081], [0.058, 1.633, 3.233], [2.066, 3.233, 3.283], [2.155, 4.572, 1.059], [0.015, 0.311, 5.475], [0.036, 1.636, 7.71], [2.176, 3.102, 7.688], [2.126, 4.558, 5.527], [0.014, 6.044, 0.971], [0.052, 7.689, 3.253], [2.184, 9.484, 3.109], [2.128, 10.957, 1.021], [0.151, 6.199, 5.632], [0.074, 7.661, 7.736], [2.049, 9.308, 7.814], [2.15, 10.932, 5.516], [4.234, 0.005, 0.945], [4.361, 1.612, 3.255], [6.74, 3.103, 3.13], [6.636, 4.574, 1.037], [4.39, 0.159, 5.662], [4.341, 1.648, 7.739], [6.586, 2.972, 7.798], [6.614, 4.595, 5.506], [4.393, 5.895, 1.081], [4.319, 7.681, 3.229], [6.571, 9.308, 3.299], [6.617, 10.931, 1.044], [4.204, 6.045, 5.477], [4.351, 7.688, 7.714], [6.761, 9.133, 7.68], [6.641, 10.939, 5.548]]}}, "superlattice_before_relaxing": {"cell_A": [[8.777, 0.0, 0.0], [0.0, 12.412, 0.0], [0.0, 0.0, 34.666]], "symbols": ["Hg", "S", "Hg", "Te", "Mg", "S", "Mg", "Te", "Hg", "S", "Mg", "Te", "Hg", "Te", "Mg", "S", "Mg", "S", "Hg", "Te", "Mg", "Te", "Hg", "S", "Hg", "Te", "Hg", "S", "Mg", "Te", "Mg", "S", "Hg", "S", "Hg", "Te", "Mg", "S", "Mg", "Te", "Hg", "S", "Mg", "Te", "Hg", "Te", "Mg", "S", "Mg", "S", "Hg", "Te", "Mg", "Te", "Hg", "S", "Hg", "Te", "Hg", "S", "Mg", "Te", "Mg", "S", "In", "P", "In", "P", "In", "P", "In", "P", "In", "Sb", "In", "P", "In", "P", "In", "Sb", "In", "Sb", "In", "P", "In", "P", "In", "Sb", "In", "Sb", "In", "Sb", "In", "Sb", "In", "Sb", "In", "P", "In", "P", "In", "P", "In", "P", "In", "Sb", "In", "P", "In", "P", "In", "Sb", "In", "Sb", "In", "P", "In", "P", "In", "Sb", "In", "Sb", "In", "Sb", "In", "Sb", "In", "Sb"], "positions_A": [[8.749, 0.064, 1.045], [8.748, 1.382, 3.301], [2.198, 2.786, 3.26], [2.123, 4.531, 1.06], [8.746, 12.365, 5.317], [8.711, 1.4, 7.352], [1.918, 2.791, 7.477], [2.227, 4.591, 5.405], [0.067, 6.448, 1.27], [8.742, 7.946, 3.348], [1.947, 9.376, 3.431], [2.27, 10.891, 1.12], [8.684, 6.188, 5.335], [8.719, 7.997, 7.486], [2.22, 9.546, 7.254], [2.131, 11.007, 5.28], [4.631, 0.008, 1.26], [4.442, 1.356, 3.281], [6.6, 2.843, 3.289], [6.656, 4.625, 1.126], [4.389, 12.194, 5.161], [4.353, 1.404, 7.444], [6.637, 3.045, 7.379], [6.652, 4.574, 5.277], [4.355, 6.251, 0.992], [4.32, 7.844, 3.31], [6.613, 9.437, 3.228], [6.595, 10.977, 1.082], [4.674, 5.977, 5.343], [4.469, 7.925, 7.325], [6.563, 9.774, 7.485], [6.61, 11.046, 5.356], [8.749, 0.064, 9.612], [8.748, 1.382, 11.868], [2.198, 2.786, 11.827], [2.123, 4.531, 9.627], [8.746, 12.365, 13.885], [8.711, 1.4, 15.919], [1.918, 2.791, 16.045], [2.227, 4.591, 13.972], [0.067, 6.448, 9.837], [8.742, 7.946, 11.916], [1.947, 9.376, 11.998], [2.27, 10.891, 9.688], [8.684, 6.188, 13.902], [8.719, 7.997, 16.053], [2.22, 9.546, 15.821], [2.131, 11.007, 13.848], [4.631, 0.008, 9.827], [4.442, 1.356, 11.849], [6.6, 2.843, 11.857], [6.656, 4.625, 9.693], [4.389, 12.194, 13.729], [4.353, 1.404, 16.012], [6.637, 3.045, 15.947], [6.652, 4.574, 13.844], [4.355, 6.251, 9.559], [4.32, 7.844, 11.878], [6.613, 9.437, 11.796], [6.595, 10.977, 9.65], [4.674, 5.977, 13.91], [4.469, 7.925, 15.892], [6.563, 9.774, 16.052], [6.61, 11.046, 13.923], [0.125, 0.16, 18.216], [0.058, 1.633, 20.368], [2.066, 3.233, 20.418], [2.155, 4.572, 18.194], [0.015, 0.311, 22.609], [0.036, 1.636, 24.845], [2.176, 3.102, 24.823], [2.126, 4.558, 22.662], [0.014, 6.044, 18.106], [0.052, 7.689, 20.388], [2.184, 9.484, 20.244], [2.128, 10.957, 18.155], [0.151, 6.199, 22.767], [0.074, 7.661, 24.871], [2.049, 9.308, 24.949], [2.15, 10.932, 22.651], [4.234, 0.005, 18.08], [4.361, 1.612, 20.39], [6.74, 3.103, 20.264], [6.636, 4.574, 18.172], [4.39, 0.159, 22.797], [4.341, 1.648, 24.874], [6.586, 2.972, 24.933], [6.614, 4.595, 22.641], [4.393, 5.895, 18.216], [4.319, 7.681, 20.364], [6.571, 9.308, 20.434], [6.617, 10.931, 18.179], [4.204, 6.045, 22.612], [4.351, 7.688, 24.849], [6.761, 9.133, 24.815], [6.641, 10.939, 22.683], [0.125, 0.16, 26.982], [0.058, 1.633, 29.133], [2.066, 3.233, 29.184], [2.155, 4.572, 26.96], [0.015, 0.311, 31.375], [0.036, 1.636, 33.61], [2.176, 3.102, 33.589], [2.126, 4.558, 31.427], [0.014, 6.044, 26.872], [0.052, 7.689, 29.153], [2.184, 9.484, 29.009], [2.128, 10.957, 26.921], [0.151, 6.199, 31.533], [0.074, 7.661, 33.637], [2.049, 9.308, 33.715], [2.15, 10.932, 31.416], [4.234, 0.005, 26.846], [4.361, 1.612, 29.155], [6.74, 3.103, 29.03], [6.636, 4.574, 26.938], [4.39, 0.159, 31.563], [4.341, 1.648, 33.639], [6.586, 2.972, 33.699], [6.614, 4.595, 31.406], [4.393, 5.895, 26.982], [4.319, 7.681, 29.129], [6.571, 9.308, 29.199], [6.617, 10.931, 26.945], [4.204, 6.045, 31.378], [4.351, 7.688, 33.615], [6.761, 9.133, 33.581], [6.641, 10.939, 31.449]]}, "superlattice_after_relaxing": {"cell_A": [[8.777, 0.0, 0.0], [0.0, 12.412, 0.0], [0.0, 0.0, 34.666]], "symbols": ["Hg", "S", "Hg", "Te", "Mg", "S", "Mg", "Te", "Hg", "S", "Mg", "Te", "Hg", "Te", "Mg", "S", "Mg", "S", "Hg", "Te", "Mg", "Te", "Hg", "S", "Hg", "Te", "Hg", "S", "Mg", "Te", "Mg", "S", "Hg", "S", "Hg", "Te", "Mg", "S", "Mg", "Te", "Hg", "S", "Mg", "Te", "Hg", "Te", "Mg", "S", "Mg", "S", "Hg", "Te", "Mg", "Te", "Hg", "S", "Hg", "Te", "Hg", "S", "Mg", "Te", "Mg", "S", "In", "P", "In", "P", "In", "P", "In", "P", "In", "Sb", "In", "P", "In", "P", "In", "Sb", "In", "Sb", "In", "P", "In", "P", "In", "Sb", "In", "Sb", "In", "Sb", "In", "Sb", "In", "Sb", "In", "P", "In", "P", "In", "P", "In", "P", "In", "Sb", "In", "P", "In", "P", "In", "Sb", "In", "Sb", "In", "P", "In", "P", "In", "Sb", "In", "Sb", "In", "Sb", "In", "Sb", "In", "Sb"], "positions_A": [[8.76, 0.198, 0.753], [8.737, 1.178, 3.305], [2.162, 2.535, 3.3], [2.09, 4.471, 1.188], [8.751, 12.265, 5.378], [8.733, 1.331, 7.382], [1.937, 2.727, 7.459], [2.239, 4.482, 5.348], [0.044, 6.493, 1.038], [8.753, 7.845, 3.288], [1.938, 9.284, 3.505], [2.212, 10.914, 1.239], [8.692, 6.081, 5.253], [8.734, 7.899, 7.428], [2.238, 9.45, 7.292], [2.142, 10.92, 5.336], [4.615, 0.012, 1.095], [4.456, 1.211, 3.237], [6.644, 2.676, 3.374], [6.674, 4.54, 1.257], [4.4, 12.099, 5.157], [4.351, 1.317, 7.431], [6.634, 2.962, 7.421], [6.642, 4.481, 5.306], [4.353, 6.129, 1.072], [4.325, 7.795, 3.381], [6.634, 9.364, 3.278], [6.627, 10.926, 1.108], [4.673, 5.902, 5.376], [4.471, 7.813, 7.388], [6.566, 9.655, 7.486], [6.615, 10.963, 5.398], [8.786, -0.019, 9.631], [8.747, 1.263, 11.927], [2.187, 2.648, 11.851], [2.148, 4.415, 9.65], [8.767, 12.335, 14.003], [8.797, 1.446, 16.043], [1.95, 2.944, 16.247], [2.235, 4.487, 13.963], [0.113, 6.357, 9.764], [8.764, 7.873, 11.86], [1.959, 9.306, 12.078], [2.279, 10.783, 9.735], [8.69, 6.036, 13.734], [8.796, 7.798, 15.971], [2.195, 9.571, 15.988], [2.141, 10.932, 13.934], [4.618, -0.074, 9.816], [4.451, 1.254, 11.841], [6.611, 2.752, 11.923], [6.686, 4.526, 9.743], [4.396, 12.125, 13.735], [4.342, 1.511, 15.898], [6.665, 3.154, 16.242], [6.642, 4.47, 13.906], [4.378, 6.138, 9.628], [4.344, 7.791, 11.915], [6.642, 9.376, 11.685], [6.599, 10.922, 9.599], [4.664, 5.873, 13.884], [4.353, 7.725, 15.958], [6.561, 9.418, 15.715], [6.629, 10.975, 13.839], [0.092, 0.14, 18.299], [0.055, 1.733, 20.352], [2.058, 3.35, 20.444], [2.141, 4.575, 18.192], [0.005, 0.383, 22.579], [0.025, 1.712, 24.811], [2.171, 3.173, 24.826], [2.121, 4.65, 22.69], [0.047, 6.062, 18.239], [0.056, 7.78, 20.441], [2.171, 9.572, 20.166], [2.13, 11.011, 18.078], [0.146, 6.283, 22.81], [0.066, 7.767, 24.892], [2.048, 9.406, 24.913], [2.148, 11.009, 22.599], [4.26, -0.035, 18.281], [4.349, 1.727, 20.443], [6.729, 3.185, 20.245], [6.632, 4.695, 18.179], [4.387, 0.233, 22.82], [4.342, 1.725, 24.892], [6.583, 3.061, 24.908], [6.611, 4.687, 22.622], [4.341, 5.957, 18.209], [4.307, 7.767, 20.328], [6.573, 9.385, 20.343], [6.615, 10.926, 18.044], [4.199, 6.135, 22.589], [4.353, 7.789, 24.818], [6.758, 9.245, 24.805], [6.632, 11.004, 22.629], [0.113, 0.244, 26.944], [0.058, 1.742, 29.07], [2.062, 3.352, 29.162], [2.149, 4.67, 26.939], [-0.007, 0.38, 31.265], [-0.022, 1.712, 33.459], [2.219, 3.035, 33.434], [2.119, 4.668, 31.421], [0.007, 6.141, 26.884], [0.061, 7.756, 29.193], [2.173, 9.573, 28.974], [2.124, 11.049, 26.893], [0.118, 6.299, 31.612], [0.002, 7.875, 33.652], [2.075, 9.334, 33.579], [2.156, 11.044, 31.36], [4.234, 0.096, 26.872], [4.35, 1.716, 29.178], [6.732, 3.195, 28.991], [6.631, 4.67, 26.909], [4.392, 0.262, 31.588], [4.362, 1.597, 33.742], [6.511, 2.987, 33.555], [6.601, 4.704, 31.361], [4.389, 5.988, 26.946], [4.296, 7.758, 29.107], [6.565, 9.351, 29.24], [6.61, 11.001, 26.984], [4.207, 6.157, 31.383], [4.397, 7.807, 33.615], [6.712, 9.398, 33.728], [6.624, 11.033, 31.467]]}, "run_times": ["r²SCAN+rVV10 relaxation of a strained layer in VASP, 2 runs (32 atoms): 2,944 to 7,768 s each on 16 vCPUs (AMD EPYC, Intel Xeon).", "r²SCAN and HSE06 levels of a strained layer in VASP, 2 runs (32 atoms): 2,752 to 3,074 s each on 16 vCPUs (AMD EPYC, Intel Xeon).", "r²SCAN levels of a strained layer, without and with spin–orbit coupling, in VASP, 2 runs (32 atoms): 1,003 to 1,074 s each on 16 vCPUs (AMD EPYC).", "r²SCAN relaxation of the superlattice in VASP, 2 runs (128 atoms): 3,299 to 4,605 s each on 60 vCPUs (AMD EPYC)."]}